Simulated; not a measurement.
{"formula": "Cs3Sb2I9", "space_group": "P-3m1", "property": "relaxed structure and ground state", "method": {"name": "revPBE+D3", "program": "dft", "in_general": "The crystal is relaxed with density functional theory in a plane-wave PAW code, using revPBE+D3, with spin. That is revPBE, a GGA functional, with the D3(BJ) correction for dispersion forces. DFT starts from a learned potential's guess (PET-MAD or PET-OMat) where that lies near the starting structure, and from the starting structure too where the guess goes far. A few collinear magnetic orders are tried wherever a moment survives, and the relaxation keeps the starting symmetry unless such an order lowers it. All this is at 0 K, for perfectly ordered crystals, without zero-point energy, spin–orbit coupling or a Hubbard U.", "caveats": ["Spin–orbit coupling, which is left out, may narrow this gap. In our tests on 207 iodides, pooled over methods from PBE and r²SCAN to hybrids and G₀W₀, it took 0.2 eV off the gap in the median, and up to 0.5."]}, "structure": {"cell": {"a": 8.435, "c": 10.414}, "sites": [["Cs", "1a", 0, 0, 0], ["Cs", "2d", "1/3", "2/3", 0.3285], ["Sb", "2d", "1/3", "2/3", 0.8112], ["I", "3e", 0.5, 0, 0], ["I", "6i", 0.1655, 0.8345, 0.6615]], "relaxed_in": "revPBE+D3", "starting_structure": "a measured one from the Crystallography Open Database", "before_relaxation": {"space_group": "P-3m1", "cell": {"a": 8.435, "c": 10.39}, "sites": [["Cs", "1a", 0, 0, 0], ["Cs", "2d", "1/3", "2/3", 0.3257], ["Sb", "2d", "1/3", "2/3", 0.8096], ["I", "3e", 0.5, 0, 0], ["I", "6i", 0.1677, 0.8323, 0.6608]]}}, "values": {"volume_Å3_per_atom": 45.84, "density_g_per_cm3": 4.62, "formation_energy_eV_per_atom": -0.901, "band_gap_eV": 1.43, "least_direct_gap_eV": 1.47, "magnetic_order": "none"}, "measured": ["Measured at an unlisted temperature: a = 8.435 Å and c = 10.390 Å (Zhurnal Strukturnoi Khimii 40, 705, 1999; COD 1520793). The relaxed volume is 0.2% larger. In the measured cell, the relaxed fractional coordinates put every atom within 0.04 Å of its measured place."], "notes_on_the_results": {"notes": ["Relaxed Cs₃Sb₂I₉: space group P-3m1, 14 atoms in the primitive cell, 45.84 Å³ per atom, 4.62 g/cm³", "Neighbours: Cs1 has 12 I (6 at 4.22 and 6 at 4.27 Å) [CsI₁₂ cuboctahedron]. Cs2 has 12 I (3 at 4.20, 6 at 4.22 and 3 at 4.25 Å) [CsI₁₂ cuboctahedron]. Sb has 6 I (3 at 2.91 and 3 at 3.13 Å) [SbI₆ octahedron, angles 85 to 94°]. I1 has 2 Sb at 3.13 Å (180° apart) and 4 Cs (2 at 4.20 and 2 at 4.22 Å). I2 has 1 Sb at 2.91 Å and 4 Cs (2 at 4.22, 1 at 4.25 and 1 at 4.27 Å).", "Formation energy: −0.901 eV per atom, from bcc Cs (space group Im-3m), rhombohedral Sb (space group R-3m) and solid I₂ (space group Cmce).", "Magnetism: no moments survive from a start with parallel spins.", "Band gap (revPBE+D3): 1.43 eV, indirect, from a point near k = (0.13, 0.07, 0) to Γ. At their nearest, the two edges' k-points lie 0.15 Å⁻¹ apart. The least direct gap is 1.47 eV, at Γ. Spin–orbit coupling, which is left out, may narrow this gap. In our tests on 207 iodides, pooled over methods from PBE and r²SCAN to hybrids and G₀W₀, it took 0.2 eV off the gap in the median, and up to 0.5. Here k is in the reciprocal axes of the conventional cell."]}, "run_times": {"this_calculation": ["revPBE+D3 single point (14 atoms, 18 k-points, spin-polarised): 71 s on 4 vCPUs (Intel Xeon).", "revPBE+D3 relaxation (14 atoms, 18 k-points, 6 steps): 95 s on 4 vCPUs (Intel Xeon).", "revPBE+D3 relaxation (14 atoms, 100 k-points, 5 steps): 23 s on 16 vCPUs (Intel Xeon).", "revPBE+D3 single point with band energies, 3 runs (14 atoms, 18 k-points): from 24 s (bands at 35 k-points) to 88 s (bands at 23 k-points) on 4 vCPUs, summing to 3.2 min.", "s-dftd3, D3 dispersion energies at several volumes (14 atoms): 1 s on 4 vCPUs (AMD EPYC).", "Together these used 30 vCPU-minutes."]}}